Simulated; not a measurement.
{"formula": "Ca5MnP4", "space_group": "Cm", "property": "refractive index and optical absorption", "method": {"name": "r²SCAN by independent particles, moved to HSE06's gap, without excitons, local fields, phonons or spin–orbit coupling", "program": "dft", "known_error": "We have no test on magnets, and in our tests on 54 other crystals with direct gaps over 1.2 eV, it missed the refractive index measured below the gap by 3% on average."}, "notes": ["In a magnet one shift for all transitions is crude, and those within an ion's own shell, which colour many such crystals, are missing.", "The onsets share the error of HSE06's gap. We have no test on such magnets, and in our tests on 44 magnetic insulators of 3d metals HSE06 missed the measured gap by 0.7 eV on average.", "The remaining notes are on the crystal's structure and ground state.", "r²SCAN can choose the wrong magnetic order, or give one to a crystal that really has none."], "caution": "Some of these results are doubtful; see the notes after them.", "values": {"refractive_index_at_long_wavelengths": 2.7, "electronic_permittivity": 7.29, "refractive_index_at_589_nm": 3.17, "refractive_index_at_589_nm_by_polarisation": {"at 15° from c": 3.11, "at 13° from a": 3.16, "along b": 3.24}, "birefringence_at_long_wavelengths": 0.035, "birefringence_at_589_nm": 0.127, "abbe_number": null, "onset_of_direct_absorption_at_1_per_μm_eV": 2.16, "onset_above_band_gap_eV": 0.16, "onset_of_direct_absorption_at_10_per_μm_eV": 2.56, "direct_absorption_at_589_nm_per_μm": 0.47, "efficiency_of_an_ideal_solar_cell_0.5_μm_thick_by_direct_absorption_percent": 17.4}, "structure": {"cell": {"a": 16.118, "b": 4.218, "c": 7.251, "beta": 92.06}, "sites": [["Ca", "2a", 0, 0, 0], ["Ca", "2a", 0.0786, 0, 0.4904], ["Ca", "2a", 0.2328, 0, 0.8477], ["Ca", "2a", 0.4344, 0, 0.6475], ["Ca", "2a", 0.8263, 0, 0.3218], ["Mn", "2a", 0.6303, 0, 0.1444], ["P", "2a", 0.2041, 0, 0.2357], ["P", "2a", 0.4816, 0, 0.2786], ["P", "2a", 0.5981, 0, 0.8017], ["P", "2a", 0.8468, 0, 0.7522]], "relaxed_in": "r²SCAN", "starting_structure": "a calculated one from the Open Quantum Materials Database"}, "ground_state": {"method": "r²SCAN", "program": "dft", "energy_above_hull_meV_per_atom": 52, "magnetic_order": "antiferromagnetic"}, "notes_on_the_results": {"notes": ["Every transition is moved up by 0.53 eV, which makes the least direct gap 2.08 eV, as in HSE06. The band gap in HSE06 is 2.00 eV, and without phonons nothing is absorbed between the two.", "The transition across r²SCAN's least direct gap is weak: its Kane energy 2|p|²/m is 0.52 eV, as a mean over polarisations. The first transition at that point whose mean Kane energy is 1 eV or more lies 0.82 eV higher.", "Some polarisation reaches 1 per μm at 2.10 eV, and at 2.32 eV all of them do, a spread of 0.22 eV. The first polarisation lies at 3° from b and the last at 24° from c, 86° apart.", "Up to 9 eV, the mean ε₂, smoothed by 0.1 eV, has a peak of 12 at 3.7 eV.", "Light of 589 nm lies above the direct gap, so the index there is the real part of a complex one, which we haven't tested and which can change fast with the wavelength. The mean index rises by 0.5340 from 656 to 486 nm, for an Abbe number of 4.1, which doesn't count, since the crystal absorbs at or near those wavelengths.", "Sunlight (AM1.5G) offers 14.6 mA/cm² above the band gap of 2.00 eV, of which a film 500 nm thick on a mirror, with no reflection at its front, absorbs 11.2 by direct transitions. With only the radiative loss of a perfect absorber with that gap, a film's efficiency would be 17.4%.", "The remaining notes are on the crystal's structure and ground state.", "Without a U, the gap in r²SCAN of a compound with moments on an open d shell can be several times too narrow."]}, "run_times": {"this_property": ["HSE06 single point with band energies (20 atoms, 18 k-points, bands at 8 k-points, spin-polarised): 94 s on 16 vCPUs (AMD EPYC).", "r²SCAN single point with independent-particle optics (20 atoms, 90 k-points, 235 bands, k·p interpolation between the k-points, spin-polarised): 3.1 min on 16 vCPUs (AMD EPYC).", "r²SCAN single point with independent-particle optics (20 atoms, 90 k-points, 1 k-point for the optics, 95 empty bands, spin-polarised): 84 s on 16 vCPUs (AMD EPYC).", "Together these used 97 vCPU-minutes."]}}